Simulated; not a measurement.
{"formula": "RbMn5Se8", "space_group": "C2/m", "property": "Bader charges", "method": {"name": "r²SCAN, with Bader's analysis of the density", "program": "our DFT code", "known_error": "In our tests on over 100 crystals, our DFT code's and VASP's mean charges of an element differed by 0.01 e in the median, and by about 0.3 e at most, in perchlorates, where our DFT code's match a calculation with all the electrons."}, "notes": ["Sites are numbered by element in the order of the structure's list, and are given only where an element's atoms differ by 0.05 e or more.", "A Bader charge is not an oxidation state: in a salt it's usually smaller, and in an alloy it also counts how the atoms share the space.", "Our own script averages the atoms' charges, and gives any maximum of the density on a bond between two like atoms of a non-metal or metalloid to those atoms.", "Electrons between the atoms, as in an electride, count as an atom's unless the density has a maximum there.", "The remaining notes are on the crystal's structure and ground state.", "Without a U, r²SCAN can turn an insulating sulfide or selenide with moments into a metal, as r²SCAN did GaV₄S₈ in our tests, though most such metals had no gap in HSE06 either.", "r²SCAN can give a metal moments that are too large, or that the real one lacks, and can choose the wrong order.", "r²SCAN's large moments on Mn made several metals' volumes over 5% too large in our tests."], "values": {"mean_charges_e": {"Rb": 0.82, "Mn": 1.19, "Se": -0.85}, "charges_of_unlike_sites_e": {"Se1": -0.81, "Se2": -0.88, "Se3": -0.85, "Se4": -0.85}, "mean_basin_volumes_Å3": {"Rb": 27.7, "Mn": 11.3, "Se": 29.2}}, "structure": {"cell": {"a": 19.073, "b": 3.757, "c": 9.151, "beta": 104.38}, "sites": [["Rb", "2a", 0, 0, 0], ["Mn", "2d", 0, 0.5, 0.5], ["Mn", "4i", 0.158, 0, 0.4772], ["Mn", "4i", 0.2051, 0, 0.8406], ["Se", "4i", 0.073, 0, 0.6571], ["Se", "4i", 0.2622, 0, 0.3433], ["Se", "4i", 0.3332, 0, 0.0085], ["Se", "4i", 0.4161, 0, 0.6738]], "relaxed_in": "r²SCAN", "starting_structure": "a calculated one, made by putting other elements into a structure from the Materials Project or the Crystallography Open Database and relaxing it with the learned potential PET-OMat"}, "ground_state": {"method": "r²SCAN", "program": "our DFT code", "energy_above_hull_meV_per_atom": 16, "magnetic_order": "ferromagnetic"}, "run_times": {"this_property": ["Our DFT code, r²SCAN single point with Bader charges (14 atoms, 360 k-points, spin-polarised): 2.6 min on 16 vCPUs (Intel Xeon)."]}}